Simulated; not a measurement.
{"formula": "Ag2MoO2F4", "space_group": "C2/m", "property": "spin–orbit splittings at the band edges", "method": {"name": "r²SCAN with spin–orbit coupling", "program": "dft", "known_error": "In our tests on 11 semiconductors with no atom heavier than tellurium, r²SCAN's split-off energies were typically 5% under the measured ones (in Carrier and Wei, arXiv:cond-mat/0403409), while its gaps are usually too narrow, and its spin splittings have had only one test against measurement (Sakano et al., arXiv:1205.3005)."}, "notes": ["The bands, and so the gap, were made self-consistent with spin–orbit coupling, with no atom moved.", "The crystal has an inversion, which with time reversal keeps every level twofold, so no band's spins are split.", "Coordinates of k are in the reciprocal axes of the conventional cell.", "The remaining notes are on the crystal's structure and ground state.", "r²SCAN+rVV10 puts Cu's and Ag's filled d levels too high, so such a compound's gap is typically 1 to 2 eV too narrow, and can close."], "caution": "The crystal's structure or ground state is in some doubt; see the notes after the results.", "structure": {"cell": {"a": 9.62, "b": 5.36, "c": 4.677, "beta": 101.08}, "sites": [["Ag", "4i", 0.3378, 0, 0.6474], ["Mo", "2a", 0, 0, 0], ["O", "4i", 0.1454, 0, 0.304], ["F", "8j", 0.0916, 0.2573, 0.8193]], "relaxed_in": "r²SCAN+rVV10", "starting_structure": "a calculated one from the Alexandria database"}, "values": {"r²SCAN_gap_without_the_coupling_eV": 1.06, "r²SCAN_gap_with_the_coupling_eV": 1.04, "valence_top_at": "zone-boundary point k = (0.5, 0.5, 0)", "conduction_bottom_at": "zone-boundary point k = (1, 0, −0.5)", "valence_spin_splitting_meV": 0, "valence_spin_splitting_coefficient_α_eV_Å": 0, "conduction_spin_splitting_meV": 0, "conduction_spin_splitting_coefficient_α_eV_Å": 0}, "ground_state": {"method": "r²SCAN+rVV10", "program": "dft", "energy_above_hull_meV_per_atom": 109, "magnetic_order": "none"}, "notes_on_the_results": {"notes": ["Without the coupling, neither edge is a threefold level that lies clear of the other bands, so no split-off energy is given.", "The remaining notes are on the crystal's structure and ground state.", "The crystal's relaxation moved far from the starting structure."]}, "run_times": {"this_property": ["r²SCAN single point, 2 runs (9 atoms): 7 s (84 k-points) and 15 s (320 k-points) on 4 vCPUs (AMD EPYC).", "r²SCAN single point with band energies, 2 runs (9 atoms, 84 k-points): 8 s (bands at 12 k-points) and 14 s (bands at 151 k-points) on 4 vCPUs (AMD EPYC).", "r²SCAN+SOC single point with band energies (9 atoms, 84 k-points, with a search for the band edges over many further k-points): 9 s on 16 vCPUs (AMD EPYC).", "Together these used 5.3 vCPU-minutes."]}}